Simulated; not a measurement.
{"material": "amorphous B₄₆H₂₉C₁₅N₁₀ at 1.851 g/cm³", "nominal_atomic_percent": {"B": 46.0, "C": 15.0, "H": 29.0, "N": 10.0}, "how_its_cells_were_made": "Learned potentials (NEPs) cooled 6 melts of about 126 atoms (starting temperature 3000 to 3700 K) at 7 to 32 K/ps, at the stated density. Of several coolings of each, the amorphous one of lowest energy was annealed by the learned potential PET-MAD. The amorphous ones were 6 from NEP89. VASP, in r²SCAN+rVV10 without spin, then relaxed each glass's atoms at 0 K. Springs hindered gas molecules from forming while it was hot. The density is an input. So fast a quench leaves far more dangling bonds than a real film has, and the composition may really crystallise or unmix.", "cell": "Number 1 of 5. One cell's values scatter about the glass's.", "atoms_in_the_cell": {"B": 58, "C": 19, "H": 37, "N": 13}, "structure": {"method": "A learned potential's quench, last relaxed in r²SCAN+rVV10 by our DFT code.", "cubic_cell_side_angstrom": 9.879, "positions_angstrom": {"B": [[9.19, 7.94, 1.03], [8.54, 7.19, 2.62], [6.18, 7.91, 9.13], [3.64, 1.98, 6.54], [5.14, 5.23, 1.08], [6.38, 3.72, 4.08], [6.43, 4.53, 6.47], [3.44, 8.56, 0.48], [0.9, 3.55, 1.78], [4.73, 9.36, 2.94], [2.59, 7.56, 2.99], [4.34, 7.62, 3.11], [0.26, 9.15, 3.36], [0.45, 2.92, 9.21], [8.69, 2.39, 1.04], [4.92, 0.38, 7.96], [1.58, 9.65, 6.17], [9.74, 7.81, 7.47], [9.78, 6.66, 6.21], [8.66, 5.36, 4.33], [5.92, 4.91, 8.95], [7.75, 0.95, 7.28], [4.41, 2.86, 0.47], [0.19, 9.27, 5.09], [1.85, 9.16, 2.77], [1.37, 8.69, 7.64], [3.14, 0.5, 2.74], [3.08, 9.28, 5.41], [0.01, 9.45, 6.82], [2.02, 8.05, 1.37], [4.83, 8.39, 1.47], [2.41, 9.79, 1.23], [8.34, 3.26, 6.83], [4.28, 4.26, 5.36], [3.58, 7.15, 1.57], [0.73, 6.11, 1.87], [1.49, 6.81, 5.5], [7.7, 7.87, 0.2], [8.01, 9.39, 1.26], [6.05, 5.41, 3.28], [2.72, 2.12, 3.09], [2.76, 4.72, 1.04], [9.68, 6.26, 3.37], [5.91, 2.65, 7.36], [7.22, 6.92, 1.69], [7.25, 8.54, 2.64], [2.63, 6.07, 4.46], [8.93, 8.22, 5.91], [2.35, 8.08, 6.36], [7.48, 4.55, 2.11], [7.35, 8.74, 5.93], [0.17, 7.56, 4.63], [4.16, 0.15, 1.31], [1.37, 6.96, 7.24], [3.29, 8.95, 3.81], [6.81, 3.54, 0.13], [6.46, 8.33, 1.07], [1.33, 6.68, 3.8]], "C": [[1.23, 2.74, 3.1], [9.83, 2.85, 6.68], [8.34, 0.92, 0.67], [6.92, 9.49, 7.2], [7.95, 4.83, 6.77], [4.97, 1.42, 0.72], [2.72, 0.87, 5.93], [6.16, 9.12, 3.62], [7.52, 4.7, 3.62], [9.22, 0.71, 7.7], [5.03, 6.42, 4.01], [3.93, 5.55, 4.62], [6.06, 9.27, 8.25], [6.44, 2.16, 3.83], [0.19, 1.97, 7.93], [5.56, 6.49, 8.66], [8.77, 5.56, 5.85], [8.89, 8.71, 2.45], [0.71, 7.3, 0.82]], "H": [[1.8, 6.1, 7.95], [9.12, 7.58, 8.42], [0.15, 2.25, 5.78], [8.12, 5.14, 7.8], [5.45, 1.71, 3.93], [9.3, 0.67, 0.22], [6.9, 2.67, 9.24], [2.41, 1.37, 4.99], [7.63, 1.03, 9.72], [5.79, 6.55, 7.58], [0.89, 6.91, 9.7], [5.48, 9.52, 5.41], [3.51, 8.35, 9.2], [9.56, 0.23, 4.26], [2.43, 3.53, 5.85], [6.89, 1.83, 2.9], [9.13, 0.12, 8.6], [5.6, 1.1, 9.77], [0.49, 1.95, 3.24], [3.84, 9.76, 8.07], [3.57, 2.95, 3.33], [7.59, 7.55, 8.9], [7.05, 1.76, 4.64], [5.73, 1.64, 1.49], [4.47, 6.57, 8.67], [4.62, 4.24, 7.5], [0.59, 3.73, 6.65], [1.25, 1.64, 7.88], [5.38, 4.24, 3.19], [5.57, 6.88, 4.85], [1.71, 0.63, 0.57], [1.67, 9.13, 8.68], [1.18, 3.81, 8.87], [3.62, 8.33, 6.35], [7.17, 4.72, 9.23], [1.18, 3.46, 3.93], [2.41, 2.61, 0.64]], "N": [[3.41, 3.36, 6.06], [0.15, 2.86, 0.73], [3.12, 3.34, 0.64], [5.39, 4.0, 0.3], [5.62, 4.13, 7.69], [7.31, 2.31, 7.15], [1.43, 4.89, 1.51], [7.74, 3.5, 1.24], [6.3, 9.11, 4.94], [5.74, 4.05, 5.38], [3.82, 5.72, 1.15], [4.85, 1.71, 7.33], [6.41, 5.65, 1.75]]}}, "density": {"method": "It's an input.", "g_per_cm3": 1.85}, "pressure": {"method": "The static pressure at that density, in r²SCAN+rVV10 by our DFT code.", "known_error": "It was within 1.5 GPa of VASP's in 19 films. It depends on the quench, and isn't a prediction of a deposited film's stress.", "gpa": 4.2}, "thermal_conductivity": {"method": "Calculated by the harmonic theory of Allen and Feldman, in r²SCAN+rVV10 without spin, by our plane-wave PAW DFT code. That relaxed the cell's atoms again at its volume, to 0.003 eV/Å, and found its force constants by perturbation theory, at 500 eV and the k-point (¼, ¼, ¼). They were interpolated to 4×4×4 wavevectors, with the long-ranged forces of the Born charges. A mode's diffusivity sums its couplings to the others by the heat flux, and we gave that sum's delta function a Gaussian's standard deviation of 2.2 meV, which is four spacings of the lower half of the modes. The modes have Bose–Einstein statistics, and the structure is frozen at every temperature. Anharmonicity, the long free paths of sound waves, any electrons' heat and a film's interfaces are left out.", "known_error": "It failed its check, and can read far too low. For 17 films of silicon nitride, silicon and carbon at room temperature, it gave a median 0.7 of the measured value, and 0.4 to 1.0 for eight in ten. It told them apart no better than one constant does. Hydrogenated silicon came out at a third of the measured value, and a bulk diamond-like carbon at under a tenth. Three carbon films read 0.8 to 1.5 at room temperature, and 0.4 to 0.9 at 100 K.", "cautions": ["Some of these results are doubtful; see the notes after them."], "at_300_k_w_per_m_k": 1.01, "along_x_y_and_z_at_300_k_w_per_m_k": [1.1, 1.18, 0.742], "by_temperature_w_per_m_k": {"100 K": 0.335, "150 K": 0.54, "200 K": 0.724, "250 K": 0.879, "300 K": 1.01, "400 K": 1.19, "500 K": 1.31, "600 K": 1.39}, "notes_on_the_results": {"cautions": ["In this cell, halving or doubling the Gaussian changes the value at 100 K by 15%."]}}, "dielectric_response": {"method": "Perturbation theory in r²SCAN+rVV10 by our DFT code, on a shifted 2×2×2 mesh, with the ions' part from the harmonic modes at Γ. One soft mode can dominate that part in a cell.", "known_error": "These weren't checked against measurements, and defect levels in a quenched cell's gap can inflate them. In 16 cells the electronic constant was a median 7% above that of a method in VASP, and the static one 11%.", "electronic_dielectric_constant": 5.68, "static_dielectric_constant": 7.2, "mean_born_charges_e": {"B": 0.78, "C": -0.8, "H": -0.07, "N": -2.13}}, "notes_on_the_results": {"remarks": ["One melt gave no relaxation. The relaxation stalled."]}, "run_times": ["r²SCAN+rVV10 relaxation, perturbation theory with a field and Allen–Feldman sums in our DFT code (127 atoms): 603 s on 16 vCPUs (AMD EPYC)."]}